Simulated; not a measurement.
{"material": "amorphous Ge₃₈Sb₂₈Te₃₄", "family": "selector and phase-change alloys", "design": {"base": "Ge", "second": "Te", "second_percent": 34, "third": "Sb", "third_percent": 28, "fourth": null, "fourth_percent": 0}, "nominal_atomic_percent": {"Ge": 38.0, "Sb": 28.0, "Te": 34.0}, "method": "One cell of this glass, which learned potentials quenched from the melt and DFT then relaxed. One cell's values scatter about the glass's. The melts were cooled under a load, which was chosen to bring six trial glasses near their measured densities. So fast a quench leaves more disorder than a real glass has, and the composition may really crystallise or unmix. The cells were relaxed in r²SCAN+rVV10 at one k-point, without spin, first by VASP and then more tightly by our DFT code, which moved this cell's atoms by up to 0.07 Å. The density, the neighbours, the spectrum and HSE06's levels are our DFT code's, of the cells as it left them. The moduli, the formation energy and any dielectric constant are VASP's, of the cells as VASP had left them. A cell counts as relaxed if no force is over 0.15 eV/Å. A learned potential proposes how the ions follow a strain or a field, and directions in which it slides are pinned. That can leave one cell's modulus a fifth too high. The moduli are Voigt's averages, an upper bound. Neighbours are counted within 0.4 Å of the sum of their covalent radii but not across four-membered rings, and their means are over the atoms. The mean bond length averages each kind of bond's median. The formation energy is from the elements' crystals and molecules, whose runs had their own cutoff and k-meshes, with no correction. The electrons' responses are plain r²SCAN's. The spectrum is our DFT code's, of independent electrons on a 2×2×2 mesh, with the empty bands raised by HSE06's shift. Tauc's line is fitted where α is 100,000 to 400,000 per cm. The index is at 1550 nm, from that spectrum alone. The index leaves out the defects' absorption, below the Tauc gap or under 0.25 eV in r²SCAN. A nearly gapless cell's index can be a fifth from the others'. In plain r²SCAN this cell's gap is 0.27 eV at Γ, but it has none on the spectrum's mesh, so a gap at Γ overstates its band gap.", "check_against_measurements": {"summary": "Against measurements on chalcogenide films and glasses, this method's mean error, and its root-mean-square error in a change, were: density 3% low and 4% (32 cases, and 1 with no value); Young's modulus 14% low and 20% (32 cases); index 7% high and 11% (18 cases); dielectric constant κ 4% high and 24% (8 cases, and 2 with no value); Tauc gap 22% low and 29% (27 cases). Over amorphous materials of all sorts, they were 1% high and 2% for 50 bond lengths, and 1% high and 13% for 53 coordination numbers. Between like materials the Tauc gap did no better than predicting no change. There were too few cases to judge dielectric constant κ. No formation energy or thermal conductivity was compared. The check didn't have our DFT code's relaxation, spectra and levels, so the errors with those are untested.", "properties": {"density": {"bar": "met", "least_change_taken_as_resolved": "10%"}, "Young's modulus": {"bar": "missed, with an error in a change of 20%, against a bar of 13% and 44% for predicting no change", "least_change_taken_as_resolved": "22%"}, "refractive index": {"bar": "missed, with an error in a change of 11%, against a bar of 3.5% and 22% for predicting no change", "least_change_taken_as_resolved": "13%"}, "mean bond length": {"bar": "missed, with an error in a change of 2.7% among films, against a bar of 2% and 22% for predicting no change", "least_change_taken_as_resolved": "4%"}, "mean coordination number": {"bar": "missed, with an error in a change of 13% (15% among films), against a bar of 10% and 69% for predicting no change", "least_change_taken_as_resolved": "17%"}}, "failed": {"Tauc gap, between like materials": "an error in a change of 29%, against a bar of 9% and 24% for predicting no change"}}, "atoms_in_the_cell": {"Ge": 38, "Sb": 28, "Te": 34}, "density_g_per_cm3": 5.823, "youngs_modulus_gpa": null, "mean_coordination": 3.22, "mean_bond_length_angstrom": 2.717, "formation_energy_ev_per_atom": 0.087, "refractive_index": 5.397, "bulk_modulus_gpa": null, "shear_modulus_gpa": null, "hse06_gap_between_levels_at_gamma_ev": 0.386, "failures": ["It gave no response to a field. As VASP had left it, its gap in r²SCAN is under 0.25 eV, which is too narrow for a finite field."], "structure_from_the_learned_potential": {"cubic_cell_side_angstrom": 14.41, "positions_angstrom": {"Ge": [[11.732, 2.449, 0.869], [3.148, 10.907, 7.885], [5.645, 11.955, 5.103], [3.931, 5.666, 9.474], [11.594, 13.985, 12.331], [1.237, 7.686, 4.047], [3.484, 9.117, 0.675], [5.453, 2.036, 10.117], [1.528, 4.069, 5.22], [6.523, 7.06, 2.87], [13.567, 13.74, 2.057], [1.577, 9.288, 2.214], [3.723, 11.267, 13.881], [11.449, 9.819, 12.16], [13.762, 0.81, 12.742], [14.14, 0.052, 8.541], [3.504, 10.692, 5.393], [1.444, 9.26, 8.571], [5.963, 13.094, 2.897], [11.962, 9.351, 9.699], [8.066, 12.493, 1.64], [2.44, 7.123, 7.796], [13.752, 8.092, 5.706], [10.226, 1.15, 13.765], [8.116, 0.188, 0.273], [8.944, 11.525, 7.671], [0.584, 1.655, 5.35], [6.171, 3.678, 6.467], [0.329, 7.243, 11.844], [5.703, 11.641, 10.24], [8.427, 4.392, 0.459], [5.628, 10.58, 12.481], [9.776, 2.934, 5.092], [7.352, 12.985, 8.954], [9.706, 4.135, 8.997], [7.893, 0.853, 10.077], [7.693, 5.422, 9.804], [2.054, 11.39, 3.423]], "Sb": [[3.399, 12.918, 9.751], [13.258, 11.269, 13.564], [14.058, 12.376, 4.301], [3.555, 12.964, 1.658], [2.018, 9.193, 11.124], [13.566, 9.285, 1.183], [11.694, 10.833, 3.275], [11.405, 12.584, 0.967], [4.063, 4.918, 5.066], [1.395, 2.449, 1.362], [9.511, 12.664, 4.251], [1.824, 11.925, 12.059], [13.643, 6.778, 14.246], [11.737, 3.542, 10.729], [4.139, 0.762, 12.147], [11.048, 7.257, 12.992], [0.002, 3.648, 9.265], [4.914, 8.129, 11.389], [6.781, 2.293, 1.253], [12.169, 4.141, 4.918], [13.554, 10.374, 7.761], [1.045, 14.215, 0.171], [3.537, 7.813, 5.434], [7.658, 10.358, 14.236], [13.342, 1.845, 2.932], [5.988, 1.243, 3.839], [7.375, 6.904, 0.289], [9.002, 6.965, 5.603]], "Te": [[9.592, 1.101, 3.238], [4.488, 5.406, 2.347], [13.576, 3.326, 13.545], [9.073, 3.223, 12.59], [5.957, 4.292, 11.416], [8.718, 2.223, 7.503], [5.816, 13.828, 6.992], [3.086, 1.39, 3.598], [0.976, 1.274, 10.668], [7.78, 10.427, 5.484], [0.645, 5.281, 3.03], [6.496, 6.175, 7.601], [12.833, 2.095, 6.946], [1.754, 5.084, 11.263], [13.714, 12.272, 9.928], [3.852, 6.883, 13.812], [9.299, 11.267, 12.029], [3.753, 3.131, 8.32], [10.899, 5.71, 7.299], [7.957, 4.632, 4.272], [1.828, 14.302, 6.897], [11.148, 0.84, 10.047], [5.487, 9.502, 2.348], [0.26, 5.804, 6.945], [11.697, 7.368, 4.163], [10.824, 13.077, 6.849], [9.844, 8.133, 1.074], [10.758, 4.715, 1.629], [12.735, 6.862, 10.117], [9.668, 9.117, 8.399], [6.808, 14.022, 12.417], [5.4, 9.614, 8.543], [7.952, 7.521, 11.297], [4.387, 2.726, 14.215]]}}, "structure_relaxed_by_dft": {"cubic_cell_side_angstrom": 14.417, "positions_angstrom": {"Ge": [[11.677, 2.421, 0.826], [3.129, 10.972, 7.904], [5.603, 11.983, 5.131], [4.013, 5.704, 9.461], [11.49, 13.861, 12.267], [1.213, 7.72, 4.083], [3.54, 9.119, 0.748], [5.518, 2.005, 10.12], [1.551, 3.978, 5.235], [6.544, 7.038, 2.907], [13.517, 13.737, 2.068], [1.593, 9.308, 2.239], [3.652, 11.248, 13.926], [11.475, 9.811, 12.195], [13.689, 0.697, 12.775], [14.16, 0.012, 8.535], [3.435, 10.744, 5.417], [1.482, 9.266, 8.546], [5.897, 13.104, 2.936], [11.968, 9.395, 9.695], [7.975, 12.469, 1.66], [2.545, 7.147, 7.773], [13.769, 8.04, 5.78], [10.211, 1.026, 13.787], [8.06, 0.17, 0.285], [8.98, 11.586, 7.646], [0.535, 1.552, 5.349], [6.177, 3.84, 6.416], [0.317, 7.251, 11.794], [5.725, 11.649, 10.263], [8.331, 4.489, 0.216], [5.57, 10.576, 12.524], [9.7, 2.97, 5.15], [7.369, 12.993, 8.965], [9.722, 4.153, 8.996], [7.932, 0.85, 10.074], [7.722, 5.498, 9.741], [2.022, 11.433, 3.439]], "Sb": [[3.413, 12.912, 9.817], [13.267, 11.275, 13.606], [14.018, 12.382, 4.31], [3.512, 13.001, 1.659], [1.994, 9.226, 11.126], [13.617, 9.239, 1.155], [11.729, 10.765, 3.251], [11.353, 12.553, 0.993], [4.045, 5.006, 5.071], [1.413, 2.371, 1.411], [9.511, 12.533, 4.188], [1.769, 11.925, 12.103], [13.754, 6.764, 14.217], [11.771, 3.621, 10.852], [4.144, 0.702, 12.096], [11.084, 7.248, 13.119], [0.105, 3.612, 9.36], [4.851, 8.158, 11.387], [6.755, 2.356, 1.188], [12.139, 3.95, 4.972], [13.555, 10.306, 7.708], [0.999, 14.155, 0.182], [3.546, 7.9, 5.383], [7.632, 10.356, 14.23], [13.266, 1.831, 2.93], [6.122, 1.254, 3.779], [7.372, 7.137, 0.295], [9.339, 7.118, 5.499]], "Te": [[9.284, 1.114, 3.382], [4.579, 5.276, 2.369], [13.495, 3.246, 13.457], [9.069, 3.054, 12.508], [6.053, 4.268, 11.372], [8.543, 2.296, 7.527], [5.777, 13.83, 7.042], [3.017, 1.387, 3.571], [0.962, 1.189, 10.738], [7.72, 10.444, 5.516], [0.679, 5.319, 3.095], [6.503, 6.278, 7.552], [12.8, 2.037, 7.041], [1.798, 5.085, 11.282], [13.615, 12.251, 9.91], [4.01, 6.901, 13.865], [9.331, 11.296, 12.062], [3.974, 3.141, 8.244], [10.993, 5.691, 7.264], [8.1, 4.829, 4.241], [1.895, 14.325, 6.937], [11.168, 0.925, 10.076], [5.528, 9.538, 2.45], [0.374, 5.797, 7.032], [11.889, 7.306, 4.052], [10.827, 13.147, 6.799], [9.948, 8.248, 1.161], [10.637, 4.72, 1.443], [12.678, 6.866, 10.143], [9.639, 9.181, 8.438], [6.805, 14.009, 12.431], [5.403, 9.678, 8.503], [7.947, 7.542, 11.274], [4.374, 2.704, 14.168]]}}, "structure_as_vasp_had_left_it": {"cubic_cell_side_angstrom": 14.434, "positions_angstrom": {"Ge": [[11.701, 2.43, 0.839], [3.13, 10.987, 7.903], [5.611, 11.996, 5.129], [4.012, 5.695, 9.485], [11.514, 13.87, 12.284], [1.197, 7.735, 4.089], [3.555, 9.125, 0.752], [5.514, 2.0, 10.138], [1.552, 4.001, 5.258], [6.557, 7.026, 2.909], [13.537, 13.754, 2.088], [1.601, 9.319, 2.237], [3.666, 11.254, 13.942], [11.498, 9.837, 12.199], [13.718, 0.701, 12.796], [14.148, 0.013, 8.556], [3.441, 10.753, 5.413], [1.482, 9.277, 8.55], [5.91, 13.123, 2.937], [11.976, 9.418, 9.694], [7.989, 12.488, 1.661], [2.542, 7.147, 7.791], [13.766, 8.066, 5.785], [10.237, 1.028, 13.806], [8.077, 0.175, 0.283], [9.002, 11.626, 7.646], [0.54, 1.572, 5.365], [6.199, 3.818, 6.424], [0.317, 7.258, 11.802], [5.736, 11.659, 10.259], [8.346, 4.488, 0.212], [5.589, 10.589, 12.531], [9.716, 2.968, 5.164], [7.372, 13.02, 8.964], [9.74, 4.151, 9.018], [7.922, 0.853, 10.095], [7.733, 5.487, 9.765], [2.031, 11.45, 3.432]], "Sb": [[3.419, 12.932, 9.818], [13.296, 11.305, 13.613], [14.034, 12.369, 4.319], [3.524, 13.021, 1.647], [1.992, 9.245, 11.138], [13.641, 9.252, 1.14], [11.751, 10.746, 3.22], [11.369, 12.587, 0.991], [4.062, 5.012, 5.078], [1.43, 2.38, 1.422], [9.539, 12.539, 4.162], [1.776, 11.95, 12.125], [13.763, 6.765, 14.227], [11.796, 3.624, 10.866], [4.126, 0.697, 12.104], [11.091, 7.266, 13.11], [0.109, 3.617, 9.346], [4.842, 8.171, 11.393], [6.759, 2.361, 1.188], [12.15, 3.972, 4.966], [13.571, 10.324, 7.704], [1.008, 14.168, 0.195], [3.537, 7.899, 5.391], [7.66, 10.357, 14.248], [13.298, 1.84, 2.952], [6.138, 1.258, 3.789], [7.368, 7.125, 0.285], [9.295, 7.12, 5.548]], "Te": [[9.293, 1.113, 3.387], [4.568, 5.287, 2.364], [13.529, 3.255, 13.487], [9.094, 3.054, 12.52], [6.051, 4.265, 11.398], [8.58, 2.278, 7.547], [5.767, 13.851, 7.041], [3.029, 1.39, 3.591], [0.971, 1.194, 10.748], [7.74, 10.47, 5.519], [0.665, 5.327, 3.108], [6.522, 6.271, 7.563], [12.808, 2.064, 7.044], [1.799, 5.085, 11.291], [13.643, 12.252, 9.936], [4.004, 6.906, 13.874], [9.352, 11.326, 12.077], [3.971, 3.127, 8.255], [10.993, 5.704, 7.282], [8.103, 4.818, 4.252], [1.877, 14.331, 6.944], [11.208, 0.923, 10.085], [5.554, 9.541, 2.453], [0.353, 5.817, 7.049], [11.863, 7.337, 4.073], [10.868, 13.161, 6.787], [9.944, 8.262, 1.157], [10.65, 4.736, 1.452], [12.676, 6.877, 10.159], [9.618, 9.217, 8.475], [6.798, 14.018, 12.453], [5.406, 9.683, 8.499], [7.962, 7.531, 11.297], [4.365, 2.699, 14.188]]}}, "notes_on_the_results": {"why_null": "Values of youngs_modulus_gpa, bulk_modulus_gpa and shear_modulus_gpa that aren't known to be sound are left out."}, "run_times": ["melt and quench on a learned NEP in LAMMPS, and an anneal on PET-MAD-S 1.6, 6 runs (100 atoms): 1,028 to 1,397 s each on 4 vCPUs (AMD EPYC).", "r²SCAN+rVV10 relaxation in our DFT code, 6 runs (100 atoms): 57 to 140 s each on 8 vCPUs (AMD EPYC).", "r²SCAN optical spectrum and HSE06 levels in our DFT code, 6 runs (100 atoms): 104 to 200 s each on 16 vCPUs (AMD EPYC, Intel Xeon)."]}